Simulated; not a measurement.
{"formula": "InBO3", "space_group": "R-3c", "property": "Raman spectrum", "method": {"name": "harmonic modes at Γ, from force constants, Born charges and Raman tensors by perturbation theory in r²SCAN, with Placzek's formula for a powder's areas at 532 nm and 300 K, off resonance", "program": "The DFT code, with our own scripts for the modes, their symmetries and their areas", "known_error": "In our tests on 40 insulators, half of 110 measured Raman lines were met within 1.4%, and nine in ten within 7%; the line of largest area was the one that is measured strongest in 8 of 10 crystals (whose spectra we took from memory), and no efficiency was set against a measured one."}, "notes": ["Strongest means of largest area. Widths aren't calculated, and a narrow line may stand taller.", "Only a few kinds of bond are examined in naming a mode's motion, so it may also stretch others.", "The remaining notes are on the crystal's structure and ground state.", "The gap in r²SCAN is typically 20 to 30% too narrow, by our tests."], "caution": "Some of these results are doubtful; see the notes after them.", "structure": {"cell": {"a": 4.841, "c": 15.511}, "sites": [["In", "6b", 0, 0, 0], ["B", "6a", 0, 0, 0.25], ["O", "18e", 0.2844, 0, 0.25]], "relaxed_in": "r²SCAN", "starting_structure": "a measured one from the Crystallography Open Database"}, "values": {"lines_allowed_by_symmetry": 5, "strongest_line_cm-1": 358, "strongest_line_percent_of_area": 51, "strongest_line_efficiency_1e-9_per_cm_per_sr": 28, "total_efficiency_1e-9_per_cm_per_sr": 54, "lines": [{"frequency_cm-1": 236, "symmetry": "Eg", "area_percent_of_strongest": 9, "kinetic_energy_and_motion": "O 88%; shifts BO₃ groups"}, {"frequency_cm-1": 358, "symmetry": "Eg", "area_percent_of_strongest": 100, "kinetic_energy_and_motion": "O 95%; turns BO₃ groups"}, {"frequency_cm-1": 640, "symmetry": "Eg", "area_percent_of_strongest": 4, "kinetic_energy_and_motion": "O 93%; bends BO₃ groups"}, {"frequency_cm-1": 937, "symmetry": "A1g", "area_percent_of_strongest": 8, "kinetic_energy_and_motion": "O 100%; stretches B–O symmetrically"}, {"frequency_cm-1": 1239, "symmetry": "Eg", "area_percent_of_strongest": 74, "kinetic_energy_and_motion": "B 76%, O 24%; stretches B–O antisymmetrically"}], "optical_modes_by_where_symmetry_allows_them": {"Raman": "A1g + 4Eg", "infrared": "3A2u + 5Eu", "neither Raman nor infrared": "2A1u + 3A2g"}, "mean_electronic_permittivity": 3.42}, "ground_state": {"method": "r²SCAN", "program": "dft", "energy_above_hull_meV_per_atom": 0, "magnetic_order": "none"}, "notes_on_the_results": {"notes": ["The line at 1239 cm⁻¹ is 74% as strong as the strongest, so the calculation's error could make them change places.", "A separate calculation of its harmonic spectrum, by frozen waves, found no imaginary mode at its own wavevectors."]}, "run_times": {"this_property": ["r²SCAN DFPT Γ-point phonons, permittivity and Born charges with their ground state (10 atoms, 108 k-points, further k-points of its own for the field's response): 21 s on 4 vCPUs (Intel Xeon 6975P-C).", "r²SCAN DFPT Raman tensors and χ⁽²⁾ with their ground state (10 atoms, 4×4×4 k-mesh, 5×5×5 k-mesh for the density and further k-points of its own for the field's response): 25 s on 16 vCPUs (AMD EPYC).", "Together these used 8.1 vCPU-minutes."]}}